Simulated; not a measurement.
{"what": "the Si 2p and O 1s XPS lines at a defect", "defect": "a vacancy of O", "place": "4.3 Å into the amorphous Si₄O₅N₂ from interface 1, Si(001) under Si₄O₅N₂", "stack": "Si₄O₅N₂ on Si(001)", "series": ["XPS lines: the O vacancy in a stack of Si₄O₅N₂ on Si(001), by its depth at interface 1, Si(001) under Si₄O₅N₂"], "model": "The clean cell has 236 atoms and is 11.5 × 11.5 Å in the plane. It repeats 18 Å of Si and 11 Å of amorphous Si₄O₅N₂, with no vacuum. In the plane the Si has r²SCAN's lattice constant (a = 5.444 Å). The film is one small, fully bonded network of about 2.4 g/cm³, which stands in for the glass. The channel's atoms with one, two and three bonds to O or N number 4, 4 and 1 at interface 1, and 4, 5 and 3 at interface 2. The cell is one of 48 networks that were annealed by switching bonds under a model of springs, with six H atoms on chosen sorts of site. The learned potential PET-MAD relaxed the lowest, and r²SCAN chose among eight for a low energy, a clean gap, a small field in the channel and a usual density. The cell was aged until 47 anneals and pushes with PET-MAD proposed nothing that r²SCAN put 0.01 eV lower. r²SCAN then relaxed its atoms and its period. A real interface has many local structures, and this is only one.", "method": "XPS binding energies by ΔSCF in VASP 6.6.1, with plane waves to 420 eV and PAW potentials, in the screened hybrid HSE06, the meta-GGA r²SCAN and the GGA PBEsol, each self-consistent. A binding energy is the total energy with one core electron taken from one atom, less the ground state's, with the atoms held. The valence electrons relax about the hole. The hole is spherical and has no spin, and the other core electrons are frozen, so there are no multiplets, spin–orbit splittings, satellites or widths. The structures were relaxed beforehand in our DFT code's HSE06. The runs have the one k-point (¼, ¼, ¼). The electron leaves the cell, and the hole's periodic images are removed by this study's own solution of Komsa and Pasquarello's model, with the layers' calculated optical permittivities. That leaves a lone hole at its nearest interface, with the thick layer on each side going on for ever, and with any layer of under 8.5 Å between them as it is. No layer has free carriers. The defect has the lowest form that a search found near its site, from starts that were built by rule or proposed by learned potentials. It's named as it was built, and its bonds show what it became. Only a few of the added and near atoms have a hole. Most near ones were picked for a bond to an added atom or for the largest change of their potential in our DFT code, so they aren't typical. Each charge has the spin that a search for lower electronic states found in our DFT code, and keeps it with the hole. Of the charges that stayed at the defect, those given are up to three that HSE06 has lowest as the Fermi level crosses the gap of Si, with the one at its top, and the neutral one of a bare O vacancy. None under −4 was tried, and those over +4 only for some impurities and added protons. The defect's own images are removed by that model too, with static permittivities, and its cell is lined up with the clean stack at the far atoms. The PAW files are H, N, O and Si_GW. VASP's warning from BRMIX comes once, as a charged cell's run starts from neutral atoms' densities, and is harmless there. Where mixing didn't settle, a run went on by direct minimisation, and any error from FEXCP is that first try's.", "known_errors": "Against measurements, this study's HSE06 values (r²SCAN's at metals) were off on average by 0.32 eV (28.4%) in 55 shifts of atoms at interfaces or defects (with the right sign in 50 of the 51 of 0.3 eV or more), 0.33 eV (12.1%) in 16 shifts between layers (with the right sign in 16 of the 16 of 0.3 eV or more) and 0.42 eV (42% of a typical shift of 1 eV) in 38 lines counted from another element's or from a metal's Fermi level. Our marks are 25% with nine right signs in ten for each of the first two groups, and 0.5 eV for the third. By those, the first misses. Without GeO₂'s values, whose miss led us to change Ge's PAW file, the first group was 0.29 eV (26.6%) off, and the first misses. 49 more measured values have no calculated one. A measured peak's assignment to a bonding is itself often inferred, and some were measured on another shell, as Ga's and Ge's 3d. Of the shifts in the first two groups, Si's 36 were 0.20 eV (10.8%) off; O's 12 were 0.50 eV (32.1%) off. As a test of the frozen core, HSE06's shifts between gas molecules were set against all-electron ΔSCF in PySCF: Si 2p was, on average over 5 shifts, 0.26 eV (12%) too large; O 1s was, on average over 15 shifts, 0.02 eV (1%) off. In r²SCAN, a cell of twice the area moved six shifts in three clean stacks by up to 0.04 eV (4% of a shift of 1 eV), and a 4 × 4 mesh of k-points by up to 0.01. A shift between two layers includes this model's interface dipole. Its error can only be judged from the band offsets, which have the functional's own error too. Over this study's defects the size checks average 0.02, 0.03 and 0.07 eV at charges 0, ±1 and ±2 (about 9, 3 and 6% of the initial-state changes), though far-reaching forms have none. At ±3 and ±4, where few have one, the correction for the defect's images averages 0.4 eV (25%). No higher charge has one, so those are the least sure. ", "conventions": "A shift is positive where the binding energy is higher, and counts from a layer's mean line in the clean stack: Si 2p from that of the Si and O 1s from that of the amorphous Si₄O₅N₂. A mean line is that of the layer's regular inner atoms, with their mean initial state and the mean screening of up to three of them. A shift's initial-state part is that of the core's Kohn–Sham level in the ground state, and its final-state part is the rest, which comes from how the hole is screened. Each binding energy is calculated as a difference from the same line in a gas, and put on an absolute scale by the measured Si 2p at 107.3 eV in SiH₄ (as given in Ozaki, arXiv:1607.05544, 2016) and O 1s at 539.9 eV in H₂O (as given in Huang, J. Chem. Theory Comput., 20, 7990, 2024). A shift uses no measured value. The valence edge of Si is its bulk's, at the layer's middle in the clean stack, in each functional's own bands, and a crystal's includes spin–orbit coupling. Its distance from this cell's last filled level is our DFT code's, with r²SCAN's for PBEsol. A measurement from the Fermi level is higher by that level's height over the edge. An IAO charge is an atom's charge in our DFT code's intrinsic atomic orbitals, in HSE06, without the hole. Atoms keep their numbers in the clean stack. A depth counts from the plane that divides two layers, which an interface's own atoms can lie on either side of. Both interfaces are Si(001) under Si₄O₅N₂. Added atoms follow the last. A change is an atom's binding energy with the defect, less its own in the clean stack. Places in Å count from the defect's centre, with z across the layers. A size check is what a cell of twice the area, relaxed again, would add to a line's initial-state part, going by the potential at that atom in our DFT code's HSE06. The values don't include it.", "mean_lines_of_the_clean_stack": [{"line": "Si 2p", "layer": "Si", "inner_atoms": 81, "of_which_a_hole_counts_in_the_mean": 1, "shift_eV": "the zero", "Si 2p binding energy from the valence edge of Si, eV": {"HSE06": 99.16, "r²SCAN": 99.3, "PBEsol": 99.62}, "standard_deviation_of_their_initial_state_shifts_in_PBEsol_eV": 0.12, "slope_of_the_layer's_initial_state_shifts_along_z_in_PBEsol_eV_per_nm": 0.03, "part of the line that is screening by the other layers, in the continuum model, eV": 0.02}, {"line": "Si 2p", "layer": "amorphous Si₄O₅N₂", "inner_atoms": 14, "of_which_a_hole_counts_in_the_mean": 3, "shift_eV": {"HSE06": 3.64, "r²SCAN": 3.76, "PBEsol": 3.39}, "Si 2p binding energy from the valence edge of Si, eV": {"HSE06": 102.8, "r²SCAN": 103.06, "PBEsol": 103.01}, "standard_deviation_of_their_initial_state_shifts_in_PBEsol_eV": 0.24, "slope_of_the_layer's_initial_state_shifts_along_z_in_PBEsol_eV_per_nm": -0.26, "part of the line that is screening by the other layers, in the continuum model, eV": -0.2}, {"line": "O 1s", "layer": "amorphous Si₄O₅N₂", "inner_atoms": 17, "of_which_a_hole_counts_in_the_mean": 3, "shift_eV": "the zero", "O 1s binding energy from the valence edge of Si, eV": {"HSE06": 532.01, "r²SCAN": 532.35, "PBEsol": 532.5}, "standard_deviation_of_their_initial_state_shifts_in_PBEsol_eV": 0.14, "slope_of_the_layer's_initial_state_shifts_along_z_in_PBEsol_eV_per_nm": -0.26, "part of the line that is screening by the other layers, in the continuum model, eV": -0.19}], "the_same_atoms_in_the_clean_stack": [{"atom": "Si179", "place": "3.8 Å into the amorphous Si₄O₅N₂ from interface 1", "bonds_angstrom": {"O227": 1.615, "O196": 1.62, "N128": 1.714, "N135": 1.775}, "iao_charge": 1.68, "Si 2p shift, eV": {"HSE06": 3.55, "r²SCAN": 3.66, "PBEsol": 3.31}, "parts_of_PBEsol's_shift_eV": {"initial_state": 1.55, "final_state": 1.76}}, {"atom": "Si154", "place": "4.3 Å into the amorphous Si₄O₅N₂ from interface 1", "bonds_angstrom": {"O192": 1.608, "O227": 1.61, "O189": 1.627, "O202": 1.641}, "iao_charge": 1.83, "Si 2p shift, eV": {"HSE06": 4.0, "r²SCAN": 4.12, "PBEsol": 3.73}, "parts_of_PBEsol's_shift_eV": {"initial_state": 1.58, "final_state": 2.15}}, {"atom": "O235", "place": "4.4 Å into the amorphous Si₄O₅N₂ from interface 2", "bonds_angstrom": {"Si151": 1.622, "Si173": 1.63}, "bond_angles_degrees": [137], "iao_charge": -0.9, "O 1s shift, eV": {"HSE06": -0.39, "r²SCAN": -0.39, "PBEsol": -0.38}, "parts_of_PBEsol's_shift_eV": {"initial_state": -0.19, "final_state": -0.19}}], "with_the_defect": [{"charge": "0", "net_spin_moment_mu_B": 0, "Fermi levels at which our DFT code's HSE06 has it lowest of the charges that stayed at the defect, in eV over the valence edge of Si where that layer comes nearest, in a gap of 1.13 eV": [0.0, 1.13], "place": "4.2 Å into the amorphous Si₄O₅N₂ from interface 1", "new_bonds_angstrom": {"Si154–Si179": 2.48}, "atoms_with_a_hole": [{"atom": "Si179", "which": "1.4 Å from the defect's centre", "place": "3.8 Å into the amorphous Si₄O₅N₂ from interface 1", "bonds_angstrom": {"O196": 1.652, "N128": 1.745, "N135": 1.803, "Si154": 2.48}, "iao_charge": 1.23, "Si 2p shift, eV": {"HSE06": 3.18, "r²SCAN": 3.23, "PBEsol": 2.96}, "parts_of_PBEsol's_shift_eV": {"initial_state": 1.62, "final_state": 1.34}, "change_eV": {"HSE06": -0.37, "r²SCAN": -0.43, "PBEsol": -0.35}, "parts_of_PBEsol's_change_eV": {"initial_state": 0.07, "final_state": -0.42}, "size_check_eV": -0.02}, {"atom": "Si154", "which": "1.3 Å from the defect's centre", "place": "4.2 Å into the amorphous Si₄O₅N₂ from interface 1", "bonds_angstrom": {"O192": 1.635, "O189": 1.653, "O202": 1.659, "Si179": 2.48}, "iao_charge": 1.39, "Si 2p shift, eV": {"HSE06": 3.42, "r²SCAN": 3.48, "PBEsol": 3.17}, "parts_of_PBEsol's_shift_eV": {"initial_state": 1.6, "final_state": 1.57}, "change_eV": {"HSE06": -0.58, "r²SCAN": -0.64, "PBEsol": -0.56}, "parts_of_PBEsol's_change_eV": {"initial_state": 0.02, "final_state": -0.58}, "size_check_eV": -0.03}, {"atom": "O235", "which": "2.8 Å from the defect's centre", "place": "4.4 Å into the amorphous Si₄O₅N₂ from interface 2", "bonds_angstrom": {"Si151": 1.63, "Si173": 1.639}, "bond_angles_degrees": [135], "iao_charge": -0.91, "O 1s shift, eV": {"HSE06": -0.34, "r²SCAN": -0.35, "PBEsol": -0.34}, "parts_of_PBEsol's_shift_eV": {"initial_state": -0.06, "final_state": -0.28}, "change_eV": {"HSE06": 0.04, "r²SCAN": 0.04, "PBEsol": 0.04}, "parts_of_PBEsol's_change_eV": {"initial_state": 0.13, "final_state": -0.09}, "size_check_eV": 0.01}], "near_atoms_angstrom": {"Si154": [0.61, -1.18, -0.01], "Si179": [0.38, 1.26, -0.44], "O189": [-0.73, -2.12, 0.21], "O196": [-0.64, 2.23, 0.41], "O192": [1.47, -1.57, 1.33], "O202": [1.51, -1.58, -1.34], "N128": [-0.15, 1.72, -2.03], "N135": [2.11, 1.68, -0.16], "H146": [-1.56, 0.07, 2.24], "O235": [0.99, 1.3, 2.24], "O188": [-1.16, -1.95, -2.2], "Si173": [2.31, 1.97, 1.53], "Si167": [-1.56, -2.9, -0.94], "N145": [-1.53, 0.73, 3.0], "Si151": [-0.26, 1.87, 3.11], "Si178": [1.05, 1.83, -3.23], "H150": [-2.47, 2.72, -1.25]}, "PBEsol's initial-state changes of the near atoms' lines, with no hole, eV": {"Si154 2p": 0.02, "Si179 2p": 0.07, "O189 1s": 0.07, "O196 1s": 0.12, "O192 1s": 0.02, "O202 1s": 0.02, "N128 1s": 0.15, "N135 1s": -0.01, "O235 1s": 0.13, "O188 1s": -0.03, "Si173 2p": 0.01, "Si167 2p": 0.11, "N145 1s": 0.04, "Si151 2p": 0.03, "Si178 2p": 0.03}}], "agreement_of_the_functionals_on_the_changes": {"margin": 0.1, "all methods": {"on_each_atom's_sign": {"agree": 2, "disagree": 0, "too_close_to_tell": 1}, "on_each_pair's_order": {"agree": 3, "disagree": 0}}, "r²SCAN against HSE06": {"on_each_atom's_sign": {"agree": 2, "disagree": 0, "too_close_to_tell": 1}, "on_each_pair's_order": {"agree": 3, "disagree": 0}, "mean_difference": -0.04, "mean_absolute_difference_as_percent_of_the_mean_size": 12.1, "mean_absolute_difference_in_changes_between_atoms_as_percent_of_their_mean_size": 9.7}, "PBEsol against HSE06": {"on_each_atom's_sign": {"agree": 2, "disagree": 0, "too_close_to_tell": 1}, "on_each_pair's_order": {"agree": 3, "disagree": 0}, "mean_difference": 0.0133, "mean_absolute_difference_as_percent_of_the_mean_size": 4.0, "mean_absolute_difference_in_changes_between_atoms_as_percent_of_their_mean_size": 3.2}}, "median minutes for one hole on 32 CPUs, with each functional starting from the last one's orbitals": {"PBEsol": 2.5, "r²SCAN": 3.3, "HSE06": 13.3}, "run_times": ["single points of the ground state in VASP, in PBEsol, then r²SCAN, then HSE06, 2 runs (235 to 236 atoms): 1,782 to 2,152 s each on 32 vCPUs (AMD EPYC, Intel Xeon).", "single points with a core hole in VASP, in PBEsol, then r²SCAN, then HSE06, 13 runs (235 to 236 atoms): 923 to 1,903 s each on 32 vCPUs (AMD EPYC, Intel Xeon)."]}